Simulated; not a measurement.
{"formula": "CsYMnCl6", "space_group": "P312", "property": "Bader charges", "method": {"name": "r²SCAN+U+rVV10 (U = 1.7 eV on Mn), with Bader's analysis of the density", "program": "our DFT code", "known_error": "In our tests on over 100 crystals, our DFT code's and VASP's mean charges of an element differed by 0.01 e in the median, and by about 0.3 e at most, in perchlorates, where our DFT code's match a calculation with all the electrons."}, "notes": ["A Bader charge is not an oxidation state: in a salt it's usually smaller, and in an alloy it also counts how the atoms share the space.", "Our own script averages the atoms' charges, and gives any maximum of the density on a bond between two like atoms of a non-metal or metalloid to those atoms.", "The remaining notes are on the crystal's structure and ground state.", "In our tests on five chlorides and bromides, the gap in r²SCAN with a U was up to 1.5 eV too narrow.", "r²SCAN+U+rVV10 can choose the wrong magnetic order, or give one to a crystal that really has none."], "caution": "The crystal's structure or ground state is in some doubt; see the notes after the results.", "values": {"mean_charges_e": {"Cs": 0.9, "Y": 2.19, "Mn": 1.46, "Cl": -0.76}, "mean_basin_volumes_Å3": {"Cs": 39.1, "Y": 13.9, "Mn": 11.4, "Cl": 33.9}}, "structure": {"cell": {"a": 6.733, "c": 7.634}, "sites": [["Cs", "1a", 0, 0, 0], ["Y", "1d", "1/3", "2/3", 0.5], ["Mn", "1f", "2/3", "1/3", 0.5], ["Cl", "6l", 0.3792, 0.0103, 0.3045]], "relaxed_in": "r²SCAN+U+rVV10 (U = 1.7 eV on Mn)", "starting_structure": "a calculated one from the Alexandria database"}, "ground_state": {"method": "r²SCAN+U+rVV10", "program": "our DFT code", "energy_above_hull_meV_per_atom": 42, "magnetic_order": "ferromagnetic", "kind_of_order_is_decided_in_this_method": false}, "notes_on_the_results": {"notes": ["The basins leave out 11% of the cell, where the density is under 0.001 electrons per bohr³.", "The remaining notes are on the crystal's structure and ground state.", "The magnetic order is undecided, since the lowest states are too close to rank with confidence.", "The gap depends on the order: in r²SCAN+U+rVV10 and on the same k-points, another state, with opposed spins and no net moment, has a gap that is 0.07 eV wider."]}, "run_times": {"this_property": ["Our DFT code, r²SCAN+U+rVV10 single point with Bader charges (9 atoms, 192 k-points, spin-polarised): 56 s on 16 vCPUs (Intel Xeon)."]}}